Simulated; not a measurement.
{"formula": "CsRbPo5", "space_group": "Cm", "property": "relaxed structure and formation energy", "method": {"name": "r²SCAN+rVV10", "program": "our DFT code", "known_error": "On compounds with a large volume per atom in our tests, it missed measured formation enthalpies by 0.06 eV per atom and volumes by 1.7% on average."}, "notes": ["A learned potential took the relaxation's first steps, and DFT finished it. No distortion of lower symmetry was looked for, except any that an order of spins or orbitals brings, so the crystal may be unstable against one.", "The values with spin–orbit coupling rest on a further run, with no atom moved. All the others leave it out. In our tests on six compounds, our DFT code and VASP differed by 0.01 eV per atom on average in the coupling's effect on the formation energy.", "The hull is built from a list of measured and predicted phases of these elements, in the same method. Most of those were relaxed by a learned potential and then loosely by DFT, which in a few left the potential's cell as it was.", "Without spin–orbit coupling, which lowers free atoms of Tl, Pb, Bi and Po, the cohesive energy is too high.", "The density takes Po's mass number as 209.", "A label such as Po1 counts that element's sites, in the structure's order.", "The formation energy is relative to bcc Cs, bcc Rb and simple cubic Po.", "Our list of phases has no other structure of this formula, so none was compared.", "Nearly all the compounds of Po from which the hull is built are copies of like elements' compounds, so a missing competing phase is likelier than usual.", "Polonium has no stable isotope, so this crystal is radioactive."], "caution": "Some of these results are doubtful; see the notes after them.", "values": {"formation_energy_eV_per_atom": -0.58, "energy_above_hull_meV_per_atom": 2, "cohesive_energy_eV_per_atom": 2.56, "band_gap_eV": 0.0, "states_at_fermi_level_per_eV_per_atom": 0.05, "unenhanced_sommerfeld_coefficient_mJ_per_K2_per_mol_of_atoms": 0.13, "density_g_per_cm3": 6.91, "volume_Å3_per_atom": 43.34, "magnetic_order": "none", "formation_energy_with_spin_orbit_eV_per_atom": -0.528, "band_gap_with_spin_orbit_eV": 0.0, "states_at_fermi_level_with_spin_orbit_per_eV_per_atom": 0.08, "dimensions_of_bonding": 3, "is_polar": true, "nearest_neighbours_Å": {"Po–Po": 3.1, "Rb–Po": 3.86, "Cs–Po": 3.88}, "neighbours": {"Cs": "9 Po at 3.88 to 4.04 Å and 1 Rb at 4.53 Å", "Rb": "9 Po at 3.86 to 3.99 Å and 1 Cs at 4.53 Å", "Po1": "4 Po at 3.19 Å, 1 Rb at 3.88 Å and 1 Cs at 3.89 Å", "Po2": "3 Po (1 at 3.10, 1 at 3.19 and 1 at 3.28 Å), 2 Rb at 3.86 and 3.92 Å and 2 Cs at 3.99 and 4.04 Å", "Po3": "3 Po (1 at 3.10, 1 at 3.19 and 1 at 3.28 Å), 2 Cs at 3.88 and 3.93 Å and 2 Rb at 3.97 and 3.99 Å"}, "lowest_mixture_of_other_formulas": [{"formula": "Cs2Po5", "space_group": "Cmcm", "share_of_atoms": 0.5, "formation_energy_eV_per_atom": -0.605, "structure_is_by_analogy": true}, {"formula": "Rb2Po3", "space_group": "Pnma", "share_of_atoms": 0.357, "formation_energy_eV_per_atom": -0.775, "structure_is_by_analogy": true}, {"formula": "Po", "space_group": "P3_221", "share_of_atoms": 0.143, "formation_energy_eV_per_atom": -0.024, "lies_below_the_elements_reference": true, "structure_is_by_analogy": true}], "energy_above_that_mixture_meV_per_atom": 2}, "structure": {"cell": {"a": 11.999, "b": 9.44, "c": 6.129, "beta": 119.06}, "sites": [["Cs", "2a", 0, 0, 0], ["Rb", "2a", 0.3724, 0, 0.7295], ["Po", "2a", 0.6861, 0, 0.3635], ["Po", "4b", 0.0886, 0.2566, 0.5902], ["Po", "4b", 0.2888, 0.2528, 0.1528]], "relaxed_in": "r²SCAN+rVV10", "before_relaxation": {"source": "a guess, made by putting other elements into another crystal's structure, with its cell estimated from like compounds, by learned potentials and a fit to DFT's volumes", "space_group": "Cm", "cell": {"a": 12.206, "b": 9.729, "c": 5.968, "beta": 117.9}, "sites": [["Cs", "2a", 0, 0, 0], ["Rb", "2a", 0.3514, 0, 0.7227], ["Po", "2a", 0.6758, 0, 0.3626], ["Po", "4b", 0.074, 0.2671, 0.5912], ["Po", "4b", 0.2858, 0.2609, 0.1488]]}}, "notes_on_the_results": {"notes": ["The states at the Fermi level are averaged over about 0.1 eV. Its bands overlap so little that this average may be what gives it most of them, so they and the Sommerfeld coefficient are only rough.", "The relaxed crystal is itself among the listed phases, one built by analogy with a form of CsRbTe₅.", "No moments survive from a start with parallel spins.", "It has no gap, as the valence and conduction bands overlap, by at least 0.15 eV.", "With spin–orbit coupling it has no gap, as the valence and conduction bands overlap by at least 0.11 eV. Without it there is none, as they overlap by at least 0.15 eV. The two overlaps come from different k-points, so a change in them needn't all be the coupling's.", "Its bands, in r²SCAN+rVV10, touch or overlap only slightly, and that functional can close a real gap."]}, "run_times": {"relaxation_and_ground_state": ["The learned potential PET-MAD, first guess at the structure, which DFT may not use (7 atoms): 8 s on 4 vCPUs (AMD EPYC).", "Our DFT code, r²SCAN+rVV10 single point, 2 runs (7 atoms): 34 s (120 k-points, light settings) and 2.1 min (32 k-points, spin-polarised) on 4 vCPUs (Intel Xeon).", "Our DFT code, r²SCAN+rVV10 single point (7 atoms, 120 k-points, spin-polarised, light settings): 28 s on 16 vCPUs (Intel Xeon).", "Our DFT code, r²SCAN+rVV10 relaxation, unconverged (7 atoms, 120 k-points, 30 steps): 8.7 min on 16 vCPUs (Intel Xeon).", "Our DFT code, r²SCAN+rVV10 relaxation, 2 runs (7 atoms): 2.5 min (126 k-points, 11 steps) and 16 min (320 k-points, 20 steps) on 16 vCPUs (Intel Xeon).", "Our DFT code, r²SCAN+rVV10 single point with band energies, 3 runs (7 atoms, 175 k-points): from 33 s (bands at 27 k-points) to 72 s (bands at 248 k-points) on 16 vCPUs (Intel Xeon), summing to 2.4 min.", "Our DFT code, r²SCAN+rVV10 single point with density of states (7 atoms, 75 k-points, 600-point k-mesh for the density of states): 45 s on 16 vCPUs (Intel Xeon).", "Our DFT code, r²SCAN+rVV10+SOC single point with density of states (7 atoms, 75 k-points, 600-point k-mesh for the density of states): 1.7 min on 16 vCPUs (AMD EPYC).", "Our DFT code, r²SCAN+rVV10+SOC single point with band energies (7 atoms, 75 k-points, bands at 12 k-points): 1.8 min on 16 vCPUs (Intel Xeon).", "Together these used 9.4 vCPU-hours."]}}